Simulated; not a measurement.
{"formula": "KNbF6", "space_group": "P4_2/mcm", "property": "surface energy and band edges", "of": {"face": "(1 1 0)", "termination": "F, with 2 F at 0.56 Å beneath it as cut"}, "method": {"name": "r²SCAN on a slab, with HSE06 for the band edges that are marked so", "program": "dft", "known_error": "In our tests on ten faces, ionisation energies were on average 0.4 eV off in HSE06 and 0.8 in r²SCAN, and up to 1.1 and 1.7 too low (MgO), and seven faces' affinities 0.3 and 0.4 eV off on average, and up to 0.9 and 1.2; the surface energy is untested."}, "notes": ["The band edges are the crystal's own, and leave out the face's states in the gap.", "The cut isn't flat, but goes round some atoms.", "The cut breaks 11.1 K–F (2.60 to 3.02 Å) bonds per nm², for the two new faces together.", "The slab is bare and stoichiometric. A learned potential (PET-OMat) chose its cut and starting positions, from which r²SCAN relaxed it, with its middle held. A reconstruction may have been missed.", "The remaining notes are on the crystal's structure and ground state.", "The gap of a halide in r²SCAN is typically 25 to 35% too narrow, by our tests."], "caution": "Some of these results are doubtful; see the notes after them.", "structure": {"cell": {"a": 5.262, "c": 9.673}, "sites": [["K", "2b", 0, 0, 0.25], ["Nb", "2c", 0.5, 0.5, 0], ["F", "4i", 0.2429, 0.2429, 0], ["F", "8o", 0.3181, 0.3181, 0.362]], "relaxed_in": "r²SCAN", "starting_structure": "a calculated one from the Materials Project", "slab": {"atoms": 80, "thickness_A": 18.6, "surface_cell": {"a": 7.44, "b": 9.67, "gamma": 90.0}}}, "values": {"surface_energy_J_per_m2": 0.16, "ionisation_energy_eV": 9.85, "electron_affinity_eV": 3.73, "ionisation_energy_hse06_eV": 10.98, "electron_affinity_hse06_eV": 3.39, "gap_at_face_eV": 5.98, "filled_surface_states_above_valence_top_eV": 0.13, "tensile_surface_stress_averaged_over_directions_N_per_m": 0.3, "outer_atoms_move_out_from_slab_middle_A": {"F": -0.07}}, "ground_state": {"method": "r²SCAN", "program": "dft", "energy_above_hull_meV_per_atom": 0, "magnetic_order": "none"}, "notes_on_the_results": {"notes": ["The gap is wider than any in our tests, so the band edges may be off by more than in those.", "The remaining notes are on the crystal's structure and ground state.", "The crystal's relaxation began in space group P-4c2 with 16 atoms in the primitive cell, and ended within 0.03 Å of the higher symmetry of space group P4_2/mcm."]}, "run_times": {"this_property": ["The learned potential PET-OMat, first guess at the structure, which DFT may not use (16 atoms): 8 s on 4 vCPUs (Intel Xeon).", "The learned potential PET-OMat, screening and relaxations of candidate slabs, 3 runs (at most 128 atoms): from 2.3 min (1 face) to 19 min (13 faces) on 16 vCPUs (AMD EPYC), summing to 25 min.", "r²SCAN relaxation in a fixed cell, 2 runs (48 atoms, cell with vacuum): 27 s (6 k-points, 5 steps) and 50 s (8 k-points, 10 steps) on 16 vCPUs (AMD EPYC).", "r²SCAN single point, 4 runs: from 9 s (16 atoms, 63 k-points) to 55 s (48 atoms, 9 k-points, cell with vacuum) on 4 vCPUs (Intel Xeon), summing to 2.2 min.", "r²SCAN relaxation in a fixed cell, 4 runs (cell with vacuum): from 26 s (64 atoms, 9 k-points, 5 steps) to 60 s (80 atoms, 8 k-points, 7 steps) on 16 vCPUs (AMD EPYC), summing to 2.6 min.", "r²SCAN single point, 4 runs (cell with vacuum): from 16 s (64 atoms, 9 k-points) to 45 s (80 atoms, 8 k-points) on 16 vCPUs (AMD EPYC), summing to 1.9 min.", "r²SCAN single point, 4 runs: from 14 s (32 atoms, 3×3×3 k-mesh) to 47 s (48 atoms, 4 k-points, cell with vacuum) on 4 vCPUs (AMD EPYC), summing to 2.2 min.", "r²SCAN single point with band energies, 3 runs (cell with vacuum): from 45 s (96 atoms, 9 k-points, bands at 10 k-points) to 69 s (80 atoms, 8 k-points, bands at 18 k-points) on 16 vCPUs (AMD EPYC), summing to 2.8 min.", "r²SCAN single point with band energies, 2 runs (16 atoms, bands at 1 k-point): 8 s (18 k-points) and 9 s (32 k-points) on 4 vCPUs (AMD EPYC).", "HSE06 single point with band energies (16 atoms, 18 k-points, bands at 3 k-points): 12 s on 16 vCPUs (AMD EPYC).", "HSE06 single point, 3 runs (cell with vacuum): from 51 s (48 atoms, 3 k-points) to 67 s (64 atoms, 4 k-points) on 16 vCPUs (AMD EPYC), summing to 2.9 min.", "Together these used 10 vCPU-hours.", "These runs were for 3 cuts of its faces together."]}}